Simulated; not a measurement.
{"series": "Guests in RuTi, on the Ru site", "what_changes": "the guest", "about": "These values are gathered from the members' own records, and the series may have further members that aren't given here. A pair of members is compared in the methods that have both. The methods disagree on it if two put it in opposite orders, each by more than any stated margin, and it's otherwise too close to tell if one is within that margin. Signs are counted likewise. A percentage is null where the mean size is within the margin. Agreement between methods doesn't show that they're right.", "quantities": [{"quantity": "the solution energy from the guest's element, with the replaced atom going to its own pure element, in eV", "methods_and_checks": ["Calculated in the DFT code at 0 K, at r²SCAN's structures, which began from a learned potential's search. The other methods are single points. These solution energies haven't been checked against measurements."], "members": [{"member": "Li", "r²SCAN": 2.07, "PBEsol": 1.87, "RPBE": 1.78, "optB86b-vdW": 1.88}, {"member": "Be", "r²SCAN": 1.58, "PBEsol": 1.44, "RPBE": 1.4, "optB86b-vdW": 1.48}, {"member": "Na", "r²SCAN": 4.28, "PBEsol": 4.12, "RPBE": 4.05, "optB86b-vdW": 4.02}, {"member": "Mg", "r²SCAN": 2.36, "PBEsol": 2.2, "RPBE": 2.12, "optB86b-vdW": 2.2}, {"member": "Al", "r²SCAN": 1.05, "PBEsol": 0.92, "RPBE": 0.91, "optB86b-vdW": 0.98}, {"member": "Si", "r²SCAN": 1.07, "PBEsol": 0.66, "RPBE": 0.88, "optB86b-vdW": 0.87}, {"member": "K", "r²SCAN": 7.91, "PBEsol": 7.34, "RPBE": 7.56, "optB86b-vdW": 7.18}, {"member": "Ca", "r²SCAN": 4.98, "PBEsol": 4.53, "RPBE": 4.6, "optB86b-vdW": 4.41}, {"member": "Sc", "note": "Its own record lists a doubt.", "r²SCAN": 2.88, "PBEsol": 2.52, "RPBE": 2.54, "optB86b-vdW": 2.48}, {"member": "Cr", "r²SCAN": 1.61, "PBEsol": 1.1, "RPBE": 1.17, "optB86b-vdW": 1.05}, {"member": "Mn", "r²SCAN": 1.18, "PBEsol": 0.64, "optB86b-vdW": 0.61}, {"member": "Fe", "PBEsol": 0.67, "RPBE": 0.82, "optB86b-vdW": 0.7}, {"member": "Co", "r²SCAN": 1.01, "PBEsol": 0.87, "RPBE": 0.88, "optB86b-vdW": 0.88}, {"member": "Ni", "r²SCAN": 1.18, "PBEsol": 1.06, "RPBE": 1.04, "optB86b-vdW": 1.06}, {"member": "Cu", "r²SCAN": 1.81, "PBEsol": 1.6, "RPBE": 1.56, "optB86b-vdW": 1.59}, {"member": "Zn", "r²SCAN": 1.48, "PBEsol": 1.34, "optB86b-vdW": 1.37}, {"member": "Ga", "r²SCAN": 1.09, "PBEsol": 0.89, "RPBE": 1.0, "optB86b-vdW": 0.99}, {"member": "Ge", "r²SCAN": 1.35, "PBEsol": 0.96, "RPBE": 1.18, "optB86b-vdW": 1.11}, {"member": "Y", "note": "Its own record lists a doubt.", "r²SCAN": 4.77, "PBEsol": 4.2, "RPBE": 4.22, "optB86b-vdW": 4.13}, {"member": "Zr", "note": "Its own record lists a doubt.", "r²SCAN": 3.14, "PBEsol": 2.6, "RPBE": 2.69, "optB86b-vdW": 2.55}, {"member": "Nb", "r²SCAN": 1.94, "PBEsol": 1.52, "RPBE": 1.59, "optB86b-vdW": 1.46}, {"member": "Mo", "r²SCAN": 1.15, "PBEsol": 0.88, "RPBE": 0.94, "optB86b-vdW": 0.85}, {"member": "Rh", "r²SCAN": -0.02, "PBEsol": -0.09, "RPBE": -0.06, "optB86b-vdW": -0.06}, {"member": "Pd", "r²SCAN": 0.99, "PBEsol": 0.71, "RPBE": 0.79, "optB86b-vdW": 0.76}, {"member": "Ag", "r²SCAN": 2.72, "PBEsol": 2.34, "RPBE": 2.43, "optB86b-vdW": 2.38}, {"member": "Cd", "r²SCAN": 2.72, "PBEsol": 2.45, "RPBE": 2.56, "optB86b-vdW": 2.49}, {"member": "In", "r²SCAN": 2.3, "PBEsol": 2.12, "RPBE": 2.28, "optB86b-vdW": 2.22}, {"member": "Sn", "r²SCAN": 2.11, "PBEsol": 1.85, "RPBE": 1.98, "optB86b-vdW": 1.98}, {"member": "Sb", "PBEsol": 2.0, "RPBE": 2.22, "optB86b-vdW": 2.18}, {"member": "La", "note": "Its own record lists a doubt.", "r²SCAN": 6.06, "PBEsol": 5.33, "RPBE": 5.55, "optB86b-vdW": 5.37}, {"member": "Hf", "note": "Its own record lists a doubt.", "r²SCAN": 3.06, "PBEsol": 2.63, "RPBE": 2.72, "optB86b-vdW": 2.59}, {"member": "Ta", "r²SCAN": 2.2, "PBEsol": 1.76, "RPBE": 1.85, "optB86b-vdW": 1.7}, {"member": "W", "r²SCAN": 1.61, "PBEsol": 1.29, "RPBE": 1.37, "optB86b-vdW": 1.24}, {"member": "Re", "r²SCAN": 0.5, "PBEsol": 0.45, "RPBE": 0.48, "optB86b-vdW": 0.41}, {"member": "Os", "r²SCAN": 0.06, "PBEsol": 0.1, "RPBE": 0.1, "optB86b-vdW": 0.07}, {"member": "Ir", "r²SCAN": -0.44, "PBEsol": -0.41, "RPBE": -0.4, "optB86b-vdW": -0.41}, {"member": "Au", "r²SCAN": 1.76, "PBEsol": 1.44, "RPBE": 1.54, "optB86b-vdW": 1.49}]}, {"quantity": "the migration barrier of the guest and a vacancy as a pair, along the easiest direction, in eV", "methods_and_checks": ["Calculated in the DFT code at 0 K, at r²SCAN's structures, which began from a learned potential's search. The other methods are single points. In compounds, activation energies were on average 51% off the measured ones, and 9 of 10 were too high. That misses our mark for the values."], "members": [{"member": "Li", "note": "A host atom's hop limits the path, and atoms can take wrong sites well under its top. Cycles with two host atoms on wrong sites weren't tried, so the barrier is an upper bound. Its own record lists a doubt.", "r²SCAN": 4.2, "PBEsol": 4.11, "RPBE": 3.86, "optB86b-vdW": 4.03}, {"member": "Be", "note": "A host atom's hop limits the path, and atoms can take wrong sites well under its top. Cycles with two host atoms on wrong sites weren't tried, so the barrier is an upper bound. Its own record lists a doubt.", "r²SCAN": 4.16, "PBEsol": 3.92, "RPBE": 3.72, "optB86b-vdW": 3.77}, {"member": "Na", "note": "A host atom's hop limits the path, and atoms can take wrong sites well under its top. Cycles with two host atoms on wrong sites weren't tried, so the barrier is an upper bound. Its own record lists a doubt.", "r²SCAN": 4.1, "PBEsol": 3.99, "RPBE": 3.74, "optB86b-vdW": 3.91}, {"member": "Mg", "note": "A host atom's hop limits the path, and atoms can take wrong sites well under its top. Cycles with two host atoms on wrong sites weren't tried, so the barrier is an upper bound. Its own record lists a doubt.", "r²SCAN": 4.31, "PBEsol": 4.16, "RPBE": 3.92, "optB86b-vdW": 4.06}, {"member": "Al", "note": "A host atom's hop limits the path, and atoms can take wrong sites well under its top. Cycles with two host atoms on wrong sites weren't tried, so the barrier is an upper bound. Its own record lists a doubt.", "r²SCAN": 4.38, "PBEsol": 4.2, "RPBE": 3.97, "optB86b-vdW": 4.08}, {"member": "Si", "note": "A host atom's hop limits the path, and atoms can take wrong sites well under its top. Cycles with two host atoms on wrong sites weren't tried, so the barrier is an upper bound. Its own record lists a doubt.", "r²SCAN": 4.12, "PBEsol": 4.02, "RPBE": 3.77, "optB86b-vdW": 3.91}, {"member": "K", "r²SCAN": 4.36, "PBEsol": 4.14, "RPBE": 3.82, "optB86b-vdW": 3.96}, {"member": "Ca", "note": "A host atom's hop limits the path, and atoms can take wrong sites well under its top. Cycles with two host atoms on wrong sites weren't tried, so the barrier is an upper bound. Its own record lists a doubt.", "r²SCAN": 4.31, "PBEsol": 4.04, "RPBE": 3.89, "optB86b-vdW": 4.04}, {"member": "Sc", "note": "A host atom's hop limits the path, and atoms can take wrong sites well under its top. Cycles with two host atoms on wrong sites weren't tried, so the barrier is an upper bound. Its own record lists a doubt.", "r²SCAN": 4.44, "PBEsol": 4.36, "RPBE": 4.12, "optB86b-vdW": 4.25}, {"member": "Cr", "note": "A host atom's hop limits the path, and atoms can take wrong sites well under its top. Cycles with two host atoms on wrong sites weren't tried, so the barrier is an upper bound. Its own record lists a doubt.", "r²SCAN": 4.17, "PBEsol": 4.16, "RPBE": 3.88, "optB86b-vdW": 4.06}, {"member": "Mn", "note": "A host atom's hop limits the path, and atoms can take wrong sites well under its top. Cycles with two host atoms on wrong sites weren't tried, so the barrier is an upper bound. Its own record lists a doubt.", "r²SCAN": 4.2, "PBEsol": 4.16, "RPBE": 3.88, "optB86b-vdW": 4.05}, {"member": "Fe", "note": "A host atom's hop limits the path, and atoms can take wrong sites well under its top. Cycles with two host atoms on wrong sites weren't tried, so the barrier is an upper bound. Its own record lists a doubt.", "r²SCAN": 4.26, "PBEsol": 4.21, "RPBE": 3.94, "optB86b-vdW": 4.09}, {"member": "Co", "note": "A host atom's hop limits the path, and atoms can take wrong sites well under its top. Cycles with two host atoms on wrong sites weren't tried, so the barrier is an upper bound. Its own record lists a doubt.", "r²SCAN": 4.17, "PBEsol": 4.19, "RPBE": 3.91, "optB86b-vdW": 4.06}, {"member": "Ni", "note": "A host atom's hop limits the path, and atoms can take wrong sites well under its top. Cycles with two host atoms on wrong sites weren't tried, so the barrier is an upper bound. Its own record lists a doubt.", "r²SCAN": 4.11, "PBEsol": 3.99, "RPBE": 3.74, "optB86b-vdW": 3.86}, {"member": "Cu", "note": "A host atom's hop limits the path, and atoms can take wrong sites well under its top. Cycles with two host atoms on wrong sites weren't tried, so the barrier is an upper bound. Its own record lists a doubt.", "r²SCAN": 4.06, "PBEsol": 3.96, "RPBE": 3.72, "optB86b-vdW": 3.87}, {"member": "Zn", "note": "A host atom's hop limits the path, and atoms can take wrong sites well under its top. Cycles with two host atoms on wrong sites weren't tried, so the barrier is an upper bound. Its own record lists a doubt.", "r²SCAN": 4.21, "PBEsol": 4.07, "RPBE": 3.84, "optB86b-vdW": 3.97}, {"member": "Ga", "note": "A host atom's hop limits the path, and atoms can take wrong sites well under its top. Cycles with two host atoms on wrong sites weren't tried, so the barrier is an upper bound. Its own record lists a doubt.", "r²SCAN": 4.28, "PBEsol": 4.11, "RPBE": 3.87, "optB86b-vdW": 3.98}, {"member": "Ge", "note": "A host atom's hop limits the path, and atoms can take wrong sites well under its top. Cycles with two host atoms on wrong sites weren't tried, so the barrier is an upper bound. Its own record lists a doubt.", "r²SCAN": 4.4, "PBEsol": 4.23, "RPBE": 3.99, "optB86b-vdW": 4.08}, {"member": "Y", "note": "A host atom's hop limits the path, and atoms can take wrong sites well under its top. Cycles with two host atoms on wrong sites weren't tried, so the barrier is an upper bound. Its own record lists a doubt.", "r²SCAN": 4.52, "PBEsol": 4.44, "RPBE": 4.17, "optB86b-vdW": 4.33}, {"member": "Zr", "note": "A host atom's hop limits the path, and atoms can take wrong sites well under its top. Cycles with two host atoms on wrong sites weren't tried, so the barrier is an upper bound. Its own record lists a doubt.", "r²SCAN": 4.56, "PBEsol": 4.33, "RPBE": 4.18, "optB86b-vdW": 4.24}, {"member": "Nb", "note": "A host atom's hop limits the path, and atoms can take wrong sites well under its top. Cycles with two host atoms on wrong sites weren't tried, so the barrier is an upper bound. Its own record lists a doubt.", "r²SCAN": 4.06, "PBEsol": 4.08, "RPBE": 3.79, "optB86b-vdW": 4.0}, {"member": "Mo", "note": "A host atom's hop limits the path, and atoms can take wrong sites well under its top. Cycles with two host atoms on wrong sites weren't tried, so the barrier is an upper bound. Its own record lists a doubt.", "r²SCAN": 4.22, "PBEsol": 4.22, "RPBE": 3.94, "optB86b-vdW": 4.13}, {"member": "Ru (the host's own)", "note": "A host atom's hop limits the path, and atoms can take wrong sites well under its top. Cycles with two host atoms on wrong sites weren't tried, so the barrier is an upper bound. Its own record lists a doubt.", "r²SCAN": 4.31, "PBEsol": 4.22, "RPBE": 3.95, "optB86b-vdW": 4.1}, {"member": "Rh", "note": "A host atom's hop limits the path, and atoms can take wrong sites well under its top. Cycles with two host atoms on wrong sites weren't tried, so the barrier is an upper bound. Its own record lists a doubt.", "r²SCAN": 4.31, "PBEsol": 4.19, "RPBE": 3.92, "optB86b-vdW": 4.05}, {"member": "Pd", "note": "A host atom's hop limits the path, and atoms can take wrong sites well under its top. Cycles with two host atoms on wrong sites weren't tried, so the barrier is an upper bound. Its own record lists a doubt.", "r²SCAN": 4.17, "PBEsol": 4.04, "RPBE": 3.78, "optB86b-vdW": 3.89}, {"member": "Ag", "note": "A host atom's hop limits the path, and atoms can take wrong sites well under its top. Cycles with two host atoms on wrong sites weren't tried, so the barrier is an upper bound. Its own record lists a doubt.", "r²SCAN": 4.0, "PBEsol": 3.89, "RPBE": 3.64, "optB86b-vdW": 3.78}, {"member": "Cd", "note": "A host atom's hop limits the path, and atoms can take wrong sites well under its top. Cycles with two host atoms on wrong sites weren't tried, so the barrier is an upper bound. Its own record lists a doubt.", "r²SCAN": 4.14, "PBEsol": 3.99, "RPBE": 3.76, "optB86b-vdW": 3.89}, {"member": "In", "note": "A host atom's hop limits the path, and atoms can take wrong sites well under its top. Cycles with two host atoms on wrong sites weren't tried, so the barrier is an upper bound. Its own record lists a doubt.", "r²SCAN": 4.26, "PBEsol": 4.07, "RPBE": 3.85, "optB86b-vdW": 3.95}, {"member": "Sn", "note": "A host atom's hop limits the path, and atoms can take wrong sites well under its top. Cycles with two host atoms on wrong sites weren't tried, so the barrier is an upper bound. Its own record lists a doubt.", "r²SCAN": 4.29, "PBEsol": 4.11, "RPBE": 3.87, "optB86b-vdW": 3.96}, {"member": "Sb", "note": "A host atom's hop limits the path, and atoms can take wrong sites well under its top. Cycles with two host atoms on wrong sites weren't tried, so the barrier is an upper bound. Its own record lists a doubt.", "r²SCAN": 4.39, "PBEsol": 4.22, "RPBE": 3.97, "optB86b-vdW": 4.06}, {"member": "La", "note": "Its own record lists a doubt.", "r²SCAN": 3.88, "PBEsol": 3.87, "RPBE": 3.58}, {"member": "Hf", "note": "A host atom's hop limits the path, and atoms can take wrong sites well under its top. Cycles with two host atoms on wrong sites weren't tried, so the barrier is an upper bound. Its own record lists a doubt.", "r²SCAN": 4.59, "PBEsol": 4.47, "RPBE": 4.22, "optB86b-vdW": 4.35}, {"member": "Ta", "note": "A host atom's hop limits the path, and atoms can take wrong sites well under its top. Cycles with two host atoms on wrong sites weren't tried, so the barrier is an upper bound. Its own record lists a doubt.", "r²SCAN": 4.08, "PBEsol": 3.71, "RPBE": 3.63, "optB86b-vdW": 3.57}, {"member": "W", "note": "A host atom's hop limits the path, and atoms can take wrong sites well under its top. Cycles with two host atoms on wrong sites weren't tried, so the barrier is an upper bound. Its own record lists a doubt.", "r²SCAN": 4.23, "PBEsol": 4.24, "RPBE": 3.94, "optB86b-vdW": 4.14}, {"member": "Re", "r²SCAN": 4.78, "PBEsol": 4.45, "RPBE": 4.27, "optB86b-vdW": 4.39}, {"member": "Os", "r²SCAN": 5.24, "PBEsol": 5.05, "RPBE": 4.78, "optB86b-vdW": 4.92}, {"member": "Ir", "note": "A host atom's hop limits the path, and atoms can take wrong sites well under its top. Cycles with two host atoms on wrong sites weren't tried, so the barrier is an upper bound. Its own record lists a doubt.", "r²SCAN": 4.96, "PBEsol": 4.53, "RPBE": 4.36, "optB86b-vdW": 4.43}, {"member": "Au", "note": "A host atom's hop limits the path, and atoms can take wrong sites well under its top. Cycles with two host atoms on wrong sites weren't tried, so the barrier is an upper bound. Its own record lists a doubt.", "r²SCAN": 4.18, "PBEsol": 4.02, "RPBE": 3.78, "optB86b-vdW": 3.87}]}, {"quantity": "the activation energy at a fixed concentration of vacancies, in eV", "methods_and_checks": ["Calculated in the DFT code at 0 K, at r²SCAN's structures, which began from a learned potential's search. The other methods are single points. In compounds, activation energies were on average 51% off the measured ones, and 9 of 10 were too high. That misses our mark for the values."]}, {"quantity": "the binding energy of the lowest pair of the guest and a vacancy, positive where they attract, in eV", "methods_and_checks": ["Calculated in the DFT code at 0 K, at r²SCAN's structures, which began from a learned potential's search. The other methods are single points. In compounds, activation energies were on average 51% off the measured ones, and 9 of 10 were too high. That misses our mark for the values."], "members": [{"member": "Li", "note": "A host atom's hop limits the path, and atoms can take wrong sites well under its top. Cycles with two host atoms on wrong sites weren't tried, so the barrier is an upper bound. Its own record lists a doubt.", "r²SCAN": 0.01, "PBEsol": 0.04, "RPBE": 0.02, "optB86b-vdW": 0.03}, {"member": "Be", "note": "A host atom's hop limits the path, and atoms can take wrong sites well under its top. Cycles with two host atoms on wrong sites weren't tried, so the barrier is an upper bound. Its own record lists a doubt.", "r²SCAN": 0.01, "PBEsol": 0.01, "RPBE": 0.0, "optB86b-vdW": 0.0}, {"member": "Na", "note": "A host atom's hop limits the path, and atoms can take wrong sites well under its top. Cycles with two host atoms on wrong sites weren't tried, so the barrier is an upper bound. Its own record lists a doubt.", "r²SCAN": 0.05, "PBEsol": 0.07, "RPBE": 0.05, "optB86b-vdW": 0.07}, {"member": "Mg", "note": "A host atom's hop limits the path, and atoms can take wrong sites well under its top. Cycles with two host atoms on wrong sites weren't tried, so the barrier is an upper bound. Its own record lists a doubt.", "r²SCAN": 0.08, "PBEsol": 0.07, "RPBE": 0.06, "optB86b-vdW": 0.06}, {"member": "Al", "note": "A host atom's hop limits the path, and atoms can take wrong sites well under its top. Cycles with two host atoms on wrong sites weren't tried, so the barrier is an upper bound. Its own record lists a doubt.", "r²SCAN": 0.08, "PBEsol": 0.02, "RPBE": 0.03, "optB86b-vdW": 0.02}, {"member": "Si", "note": "A host atom's hop limits the path, and atoms can take wrong sites well under its top. Cycles with two host atoms on wrong sites weren't tried, so the barrier is an upper bound. Its own record lists a doubt.", "r²SCAN": 0.3, "PBEsol": 0.2, "RPBE": 0.22, "optB86b-vdW": 0.19}, {"member": "K", "r²SCAN": 0.83, "PBEsol": 0.65, "RPBE": 0.51, "optB86b-vdW": 0.53}, {"member": "Ca", "note": "A host atom's hop limits the path, and atoms can take wrong sites well under its top. Cycles with two host atoms on wrong sites weren't tried, so the barrier is an upper bound. Its own record lists a doubt.", "PBEsol": 0.22, "RPBE": 0.29, "optB86b-vdW": 0.3}, {"member": "Sc", "note": "A host atom's hop limits the path, and atoms can take wrong sites well under its top. Cycles with two host atoms on wrong sites weren't tried, so the barrier is an upper bound. Its own record lists a doubt.", "PBEsol": 0.49, "RPBE": 0.55, "optB86b-vdW": 0.55}, {"member": "Cr", "note": "A host atom's hop limits the path, and atoms can take wrong sites well under its top. Cycles with two host atoms on wrong sites weren't tried, so the barrier is an upper bound. Its own record lists a doubt.", "r²SCAN": -0.11, "PBEsol": -0.08, "RPBE": -0.09, "optB86b-vdW": -0.08}, {"member": "Mn", "note": "A host atom's hop limits the path, and atoms can take wrong sites well under its top. Cycles with two host atoms on wrong sites weren't tried, so the barrier is an upper bound. Its own record lists a doubt.", "r²SCAN": -0.06, "PBEsol": -0.03, "RPBE": -0.04, "optB86b-vdW": -0.03}, {"member": "Fe", "note": "A host atom's hop limits the path, and atoms can take wrong sites well under its top. Cycles with two host atoms on wrong sites weren't tried, so the barrier is an upper bound. Its own record lists a doubt.", "r²SCAN": 0.04, "PBEsol": 0.07, "RPBE": 0.05, "optB86b-vdW": 0.07}, {"member": "Co", "note": "A host atom's hop limits the path, and atoms can take wrong sites well under its top. Cycles with two host atoms on wrong sites weren't tried, so the barrier is an upper bound. Its own record lists a doubt.", "r²SCAN": -0.01, "PBEsol": 0.17, "RPBE": 0.12, "optB86b-vdW": 0.15}, {"member": "Ni", "note": "A host atom's hop limits the path, and atoms can take wrong sites well under its top. Cycles with two host atoms on wrong sites weren't tried, so the barrier is an upper bound. Its own record lists a doubt.", "r²SCAN": 0.04, "PBEsol": 0.12, "RPBE": 0.09, "optB86b-vdW": 0.08}, {"member": "Cu", "note": "A host atom's hop limits the path, and atoms can take wrong sites well under its top. Cycles with two host atoms on wrong sites weren't tried, so the barrier is an upper bound. Its own record lists a doubt.", "r²SCAN": 0.04, "PBEsol": 0.04, "RPBE": 0.03, "optB86b-vdW": 0.03}, {"member": "Zn", "note": "A host atom's hop limits the path, and atoms can take wrong sites well under its top. Cycles with two host atoms on wrong sites weren't tried, so the barrier is an upper bound. Its own record lists a doubt.", "r²SCAN": 0.05, "PBEsol": 0.04, "RPBE": 0.03, "optB86b-vdW": 0.03}, {"member": "Ga", "note": "A host atom's hop limits the path, and atoms can take wrong sites well under its top. Cycles with two host atoms on wrong sites weren't tried, so the barrier is an upper bound. Its own record lists a doubt.", "r²SCAN": 0.09, "PBEsol": 0.05, "RPBE": 0.04, "optB86b-vdW": 0.04}, {"member": "Ge", "note": "A host atom's hop limits the path, and atoms can take wrong sites well under its top. Cycles with two host atoms on wrong sites weren't tried, so the barrier is an upper bound. Its own record lists a doubt.", "r²SCAN": 0.33, "PBEsol": 0.23, "RPBE": 0.24, "optB86b-vdW": 0.21}, {"member": "Y", "note": "A host atom's hop limits the path, and atoms can take wrong sites well under its top. Cycles with two host atoms on wrong sites weren't tried, so the barrier is an upper bound. Its own record lists a doubt.", "PBEsol": 1.01, "RPBE": 1.12, "optB86b-vdW": 1.05}, {"member": "Zr", "note": "A host atom's hop limits the path, and atoms can take wrong sites well under its top. Cycles with two host atoms on wrong sites weren't tried, so the barrier is an upper bound. Its own record lists a doubt.", "PBEsol": 0.47, "RPBE": 0.65, "optB86b-vdW": 0.46}, {"member": "Nb", "note": "A host atom's hop limits the path, and atoms can take wrong sites well under its top. Cycles with two host atoms on wrong sites weren't tried, so the barrier is an upper bound. Its own record lists a doubt.", "r²SCAN": -0.1, "PBEsol": -0.09, "RPBE": -0.1, "optB86b-vdW": -0.09}, {"member": "Mo", "note": "A host atom's hop limits the path, and atoms can take wrong sites well under its top. Cycles with two host atoms on wrong sites weren't tried, so the barrier is an upper bound. Its own record lists a doubt.", "r²SCAN": -0.08, "PBEsol": -0.05, "RPBE": -0.06, "optB86b-vdW": -0.04}, {"member": "Rh", "note": "A host atom's hop limits the path, and atoms can take wrong sites well under its top. Cycles with two host atoms on wrong sites weren't tried, so the barrier is an upper bound. Its own record lists a doubt.", "r²SCAN": 0.14, "PBEsol": 0.08, "RPBE": 0.09, "optB86b-vdW": 0.07}, {"member": "Pd", "note": "A host atom's hop limits the path, and atoms can take wrong sites well under its top. Cycles with two host atoms on wrong sites weren't tried, so the barrier is an upper bound. Its own record lists a doubt.", "r²SCAN": 0.23, "PBEsol": 0.13, "RPBE": 0.14, "optB86b-vdW": 0.1}, {"member": "Ag", "note": "A host atom's hop limits the path, and atoms can take wrong sites well under its top. Cycles with two host atoms on wrong sites weren't tried, so the barrier is an upper bound. Its own record lists a doubt.", "r²SCAN": 0.1, "PBEsol": 0.07, "RPBE": 0.07, "optB86b-vdW": 0.06}, {"member": "Cd", "note": "A host atom's hop limits the path, and atoms can take wrong sites well under its top. Cycles with two host atoms on wrong sites weren't tried, so the barrier is an upper bound. Its own record lists a doubt.", "r²SCAN": 0.11, "PBEsol": 0.09, "RPBE": 0.08, "optB86b-vdW": 0.08}, {"member": "In", "note": "A host atom's hop limits the path, and atoms can take wrong sites well under its top. Cycles with two host atoms on wrong sites weren't tried, so the barrier is an upper bound. Its own record lists a doubt.", "r²SCAN": 0.13, "PBEsol": 0.08, "RPBE": 0.08, "optB86b-vdW": 0.07}, {"member": "Sn", "note": "A host atom's hop limits the path, and atoms can take wrong sites well under its top. Cycles with two host atoms on wrong sites weren't tried, so the barrier is an upper bound. Its own record lists a doubt.", "r²SCAN": 0.17, "PBEsol": 0.09, "RPBE": 0.1, "optB86b-vdW": 0.07}, {"member": "Sb", "note": "A host atom's hop limits the path, and atoms can take wrong sites well under its top. Cycles with two host atoms on wrong sites weren't tried, so the barrier is an upper bound. Its own record lists a doubt.", "r²SCAN": 0.4, "PBEsol": 0.27, "RPBE": 0.3, "optB86b-vdW": 0.25}, {"member": "La", "note": "Its own record lists a doubt.", "PBEsol": 1.26, "RPBE": 1.34, "optB86b-vdW": 1.3}, {"member": "Hf", "note": "A host atom's hop limits the path, and atoms can take wrong sites well under its top. Cycles with two host atoms on wrong sites weren't tried, so the barrier is an upper bound. Its own record lists a doubt.", "PBEsol": 0.73, "RPBE": 0.89}, {"member": "Ta", "note": "A host atom's hop limits the path, and atoms can take wrong sites well under its top. Cycles with two host atoms on wrong sites weren't tried, so the barrier is an upper bound. Its own record lists a doubt.", "r²SCAN": -0.08, "PBEsol": -0.45, "RPBE": -0.26, "optB86b-vdW": -0.52}, {"member": "W", "note": "A host atom's hop limits the path, and atoms can take wrong sites well under its top. Cycles with two host atoms on wrong sites weren't tried, so the barrier is an upper bound. Its own record lists a doubt.", "r²SCAN": -0.08, "PBEsol": -0.04, "RPBE": -0.06, "optB86b-vdW": -0.04}, {"member": "Re", "r²SCAN": -0.04, "PBEsol": 0.0, "RPBE": -0.02, "optB86b-vdW": 0.0}, {"member": "Os", "r²SCAN": 0.05, "PBEsol": 0.04, "RPBE": 0.05, "optB86b-vdW": 0.05}, {"member": "Ir", "note": "A host atom's hop limits the path, and atoms can take wrong sites well under its top. Cycles with two host atoms on wrong sites weren't tried, so the barrier is an upper bound. Its own record lists a doubt.", "r²SCAN": 0.21, "PBEsol": 0.13, "RPBE": 0.15, "optB86b-vdW": 0.12}, {"member": "Au", "note": "A host atom's hop limits the path, and atoms can take wrong sites well under its top. Cycles with two host atoms on wrong sites weren't tried, so the barrier is an upper bound. Its own record lists a doubt.", "r²SCAN": 0.36, "PBEsol": 0.24, "RPBE": 0.24, "optB86b-vdW": 0.2}]}]}